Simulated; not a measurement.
{"formula": "Ba3Mg7Al2", "space_group": "R-3m", "property": "optical response and colour of a metal", "method": {"name": "r²SCAN", "program": "dft", "known_error": "In our tests on 21 metals, its reflectance near 633 nm missed the measured one by 4 percentage points in the median, but by 19 to 28 in copper, TiN and AuAl₂, and in an earlier test by 38 in VN."}, "notes": ["The spectrum is that of independent particles, without local fields or spin–orbit coupling. The free electrons' damping isn't calculated, but taken as 0.1 eV. The transitions between bands are smeared by 0.1 eV, and their lifetimes, which would smooth peaks and dips, are left out.", "A reflectance is a flat surface's at normal incidence, and the colour is that of its mirror reflection in daylight. They and ε are means over polarisations. The film is free-standing and has that mean ε, and the sunlight is AM1.5G. The sphere is far smaller than the wavelength, and a value for a range is a mean over photon energy. The dip is the lowest clear local minimum from 390 to 750 nm, and its place is only rough.", "The lowest plasmon is taken as the first energy at which ε₁ rises through zero with an ε₂ under 2, or under 5 if that zero is sharp. The strongest peak of energy loss can lie far higher. Over 8 eV ε₁ often grazes zero, so the plasmon can be many eV wide, and another zero could have counted. Its energy hasn't been tested against measurement."], "values": {"unscreened_plasma_energy_of_free_electrons_eV": 2.88, "polarisation_of_plasmon_and_onset": "none, as they are those of the mean ε", "lowest_plasmon_eV": 9.65, "interband_onset_eV": null, "reflectance_percent": {"450 nm": 62, "550 nm": 65, "633 nm": 60, "650 nm": 61}, "permittivity_at_633_nm": {"ε1": -7.1, "ε2": 16}, "dip_in_reflectance": {"wavelength_nm": 620, "reflectance_percent": 60}, "interband_ε2": {"0.5 eV": 95, "0.75 eV": 64, "1 eV": 37, "1.25 eV": 25, "1.5 eV": 21, "2 eV": 16, "3 eV": 9.0, "5 eV": 2.0}, "plasmonic_quality_−ε1/ε2_at_633_nm": 0.43, "colour_CIELAB": {"L*": 83, "a*": -2, "b*": 1, "C*": 2}, "sunlight_absorbed_by_an_opaque_piece_percent": 33, "daylight_through_a_10_nm_film_percent": 27, "width_of_hyperbolic_range_eV": 0.0, "absorption_of_a_small_sphere_in_water_um2_per_um3": {"400 to 700 nm": 19, "700 to 1350 nm": 5.4}, "mean_interband_ε2_from_800_to_2500_nm": 44}, "structure": {"cell": {"a": 6.429, "c": 30.209}, "sites": [["Ba", "3a", 0, 0, 0], ["Ba", "6c", 0, 0, 0.1467], ["Mg", "3b", 0, 0, 0.5], ["Mg", "18h", 0.1661, 0.8339, 0.4095], ["Al", "6c", 0, 0, 0.3344]], "relaxed_in": "r²SCAN", "starting_structure": "a calculated one from the Alexandria database"}, "ground_state": {"method": "r²SCAN", "program": "dft", "energy_above_hull_meV_per_atom": 62, "magnetic_order": "none"}, "notes_on_the_results": {"notes": ["The free electrons' plasma energy is 2.88 eV (2.9 across c and 2.8 along c). With the transitions between bands, the lowest plasmon lies at 9.65 eV, where the mean ε₁ rises through zero and ε₂, with the free electrons' part, is 0.21.", "The mean ε₂ of the transitions between bands is already over 1 at 0.3 eV, the lowest energy that is looked at, so no onset is given. A clear window, in which it stays under 1 just above the plasmon, is looked for only where the plasmon lies under 5 eV.", "At 633 nm, by axis, ε is −9.2 + 17i across c and −2.8 + 16i along c. Depending on the polarisation, it reflects 64% across c and 54% along c, a contrast of 10 points.", "The absorption of a small sphere of it in water has no strong, clear peak between 0.5 and 5 eV, but rises to 257 μm² per μm³ by 5 eV. The sphere's plasmon needs ε₁ near −3.5 and a small ε₂."]}, "run_times": {"this_property": ["r²SCAN single point with independent-particle optics (12 atoms, 196 k-points, 168 bands, k·p interpolation between the k-points): 98 s on 4 vCPUs (AMD EPYC)."]}}